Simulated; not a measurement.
{"formula": "Ti3Cu4Ga4", "space_group": "Immm", "property": "magnetic moments under pressure", "method": {"name": "r²SCAN, from cells of slightly less and more volume with the shape and atoms relaxed, at 0 K", "program": "dft", "known_error": "In our tests of r²SCAN on three strongly magnetic metals, the net moment's fall with pressure was within 12% of the measured one in two of them, but three times too small in YFe₂, and in 29 crystals whose d ln m/d ln V was 1 or more, another meta-GGA found no magnetic order in half, and typically differed by a factor of two in the rest."}, "notes": ["The remaining notes are on the crystal's structure and ground state.", "r²SCAN can give a metal moments that are too large, or that the real one lacks, and can choose the wrong order."], "values": {"log_moment_slope_with_log_volume": 3.37, "hydrostatic_bulk_modulus_GPa": 132}, "structure": {"cell": {"a": 2.902, "b": 4.152, "c": 25.887}, "sites": [["Ti", "2a", 0, 0, 0], ["Ti", "4j", 0.5, 0, 0.36], ["Cu", "4i", 0, 0, 0.265], ["Cu", "4j", 0.5, 0, 0.093], ["Ga", "4i", 0, 0, 0.4517], ["Ga", "4j", 0.5, 0, 0.1847]], "relaxed_in": "r²SCAN", "starting_structure": "a calculated one from the Alexandria database"}, "ground_state": {"method": "r²SCAN", "program": "dft", "energy_above_hull_meV_per_atom": 23, "magnetic_order": "antiferromagnetic"}, "notes_on_the_results": {"notes": ["With 2% less and more volume (steps of 0.02 in ln V), and the shape and atoms relaxed, in the same magnetic order, the pressure changes by +2.76 and −2.52 GPa, which is a bulk modulus of 132 GPa. Each 1% of volume changes a by 0.44%, b by 0.27% and c by 0.28%.", "The integral of the spin density's size, which is 0.15 μB per atom, changes by −6.84% when squeezed and by +6.65% when stretched, so d ln m/d ln V is 3.37."]}, "run_times": {"this_property": ["r²SCAN relaxation in a fixed cell, 7 runs (22 atoms, 320 k-points, spin-polarised): from 59 s (2 steps) to 3.3 min (3 steps) on 16 vCPUs, summing to 13 min."]}}